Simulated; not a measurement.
{"formula": "SrVAsO6", "space_group": "P-31c", "property": "refractive index and optical absorption", "method": {"name": "r²SCAN by independent particles, moved to HSE06's gap, without excitons, local fields, phonons or spin–orbit coupling", "program": "dft", "known_error": "In our tests on 54 crystals with direct gaps over 1.2 eV, it missed the refractive index measured below the gap by 3% on average, while Abbe numbers were about a quarter too high, and absorption near the edge was often only half the measured."}, "notes": ["The onsets share the error of HSE06's gap. In our tests on 25 oxides of early transition metals to which it gave 2 to 4 eV, HSE06 missed the measured gap, mostly an edge of absorption, by 0.4 eV on average, and was usually too wide.", "The remaining notes are on the crystal's structure and ground state.", "The gap in r²SCAN is typically 20 to 30% too narrow, by our tests."], "structure": {"cell": {"a": 4.949, "c": 10.742}, "sites": [["Sr", "2b", 0, 0, 0], ["V", "2c", "1/3", "2/3", 0.25], ["As", "2d", "2/3", "1/3", 0.25], ["O", "12i", 0.0063, 0.3917, 0.653]], "relaxed_in": "r²SCAN", "starting_structure": "a calculated one from the Alexandria database"}, "values": {"refractive_index_at_long_wavelengths": 2.1, "electronic_permittivity": 4.42, "refractive_index_at_589_nm": 2.2, "refractive_index_at_589_nm_by_polarisation": {"across c": 2.26, "along c": 2.08}, "birefringence_at_long_wavelengths": 0.155, "birefringence_at_589_nm": 0.184, "abbe_number": 14, "onset_of_direct_absorption_at_1_per_μm_eV": 3.56, "onset_above_band_gap_eV": 0.41, "onset_of_direct_absorption_at_10_per_μm_eV": 3.76, "direct_absorption_at_589_nm_per_μm": 0, "efficiency_of_an_ideal_solar_cell_0.5_μm_thick_by_direct_absorption_percent": 1.2}, "ground_state": {"method": "r²SCAN", "program": "dft", "energy_above_hull_meV_per_atom": 58, "magnetic_order": "none"}, "notes_on_the_results": {"notes": ["Every transition is moved up by 1.16 eV, which makes the least direct gap 3.19 eV, as in HSE06. The band gap in HSE06 is 3.15 eV, and without phonons nothing is absorbed between the two.", "The transition across r²SCAN's least direct gap, at Γ, is forbidden or nearly so: its Kane energy 2|p|²/m is under 0.01 eV. The first transition at that point whose mean Kane energy is 1 eV or more lies 0.96 eV higher.", "Direct absorption that is under 1 per μm, but can still matter in a thick piece, begins at the least direct gap of 3.19 eV.", "Up to 10 eV, the mean ε₂, smoothed, has peaks of 6.5 at 4.4 eV and 6.5 at 7.3 eV.", "Sunlight (AM1.5G) offers 1.2 mA/cm² above the band gap of 3.15 eV, of which a film 500 nm thick on a mirror, with no reflection at its front, absorbs 0.5. With only the radiative loss of a perfect absorber with that gap, a film's efficiency would be 1.2%."]}, "run_times": {"this_property": ["HSE06 single point with band energies (18 atoms, 48 k-points, bands at 3 k-points): 28 s on 16 vCPUs (AMD EPYC).", "r²SCAN single point with independent-particle optics, 2 runs (18 atoms, 108 k-points): 16 s (1 k-point for the optics, 46 empty bands) and 8.9 min (71 empty bands) on 4 vCPUs (AMD EPYC).", "Together these used 44 vCPU-minutes."]}}